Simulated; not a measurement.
{"formula": "CsRbFe2Br8", "space_group": "P-1", "property": "Bader charges", "method": {"name": "r²SCAN+U+rVV10 (U = 2.5 eV on Fe), with Bader's analysis of the density", "program": "our DFT code", "known_error": "In our tests on over 100 crystals, our DFT code's and VASP's mean charges of an element differed by 0.01 e in the median, and by about 0.3 e at most, in perchlorates, where our DFT code's match a calculation with all the electrons."}, "notes": ["A Bader charge is not an oxidation state: in a salt it's usually smaller, and in an alloy it also counts how the atoms share the space.", "Our own script averages the atoms' charges, and gives any maximum of the density on a bond between two like atoms of a non-metal or metalloid to those atoms.", "The remaining notes are on the crystal's structure and ground state.", "In our tests on five chlorides and bromides, the gap in r²SCAN with a U was up to 1.5 eV too narrow.", "r²SCAN+U+rVV10 can choose the wrong magnetic order, or give one to a crystal that really has none."], "structure": {"cell": {"a": 6.375, "b": 6.514, "c": 11.477, "alpha": 89.46, "beta": 89.19, "gamma": 71.88}, "sites": [["Cs", "1a", 0, 0, 0], ["Rb", "1b", 0, 0, 0.5], ["Fe", "2i", 0.4921, 0.4244, 0.2556], ["Br", "2i", 0.1264, 0.6188, 0.7443], ["Br", "2i", 0.2982, 0.7962, 0.2567], ["Br", "2i", 0.4134, 0.2633, 0.428], ["Br", "2i", 0.4148, 0.2714, 0.0825]], "relaxed_in": "r²SCAN+U+rVV10 (U = 2.5 eV on Fe)", "starting_structure": "a calculated one from the Alexandria database"}, "values": {"mean_charges_e": {"Cs": 0.87, "Rb": 0.88, "Fe": 1.43, "Br": -0.58}, "mean_basin_volumes_Å3": {"Cs": 39.0, "Rb": 29.6, "Fe": 12.2, "Br": 40.8}}, "ground_state": {"method": "r²SCAN+U+rVV10", "program": "our DFT code", "energy_above_hull_meV_per_atom": 33, "magnetic_order": "antiferromagnetic"}, "notes_on_the_results": {"notes": ["The basins leave out 7% of the cell, where the density is under 0.001 electrons per bohr³.", "The remaining notes are on the crystal's structure and ground state.", "The crystal's relaxation began in space group C2/m with 12 atoms in the primitive cell, and didn't keep that symmetry."]}, "run_times": {"this_property": ["Our DFT code, r²SCAN+U+rVV10 single point with Bader charges (24 atoms, 64 k-points, spin-polarised): 2.1 min on 16 vCPUs (Intel Xeon)."]}}